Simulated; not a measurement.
{"formula": "Sm3MnGaS7", "space_group": "P6_3", "property": "surface energy and band edges", "of": {"face": "(1 1 -2 1)", "terminations": ["S, with S at 0.46 Å and MnS at 0.77 Å beneath it as cut", "S, with S at 0.50 Å and Sm at 0.99 Å beneath it as cut"]}, "method": {"name": "r²SCAN on a slab", "program": "our DFT code"}, "notes": ["The cut isn't flat, but goes round some atoms.", "The slab's two sides differ, so its energy and stress are their means, and any pair of numbers is in the order of the terminations.", "The slab is bare and stoichiometric. A learned potential (PET-OMat) chose its cut.", "The remaining notes are on the crystal's structure and ground state.", "Sm is calculated as trivalent, with its 4f electrons held in the core, so their moment and levels are left out. Its PAW file is pslibrary's, regenerated with an added f projector that was set by agreement with VASP.", "Sm's empty 4f level may really lie below the conduction band, and narrow the gap.", "r²SCAN can choose the wrong magnetic order, or give one to a crystal that really has none."], "caution": "Some of these results are doubtful; see the notes after them.", "values": {"mean_surface_energy_J_per_m2": null, "ionisation_energy_eV": null, "electron_affinity_eV": null}, "structure": {"cell": {"a": 9.863, "c": 6.159}, "sites": [["Sm", "6c", 0.1511, 0.3781, 0], ["Mn", "2a", 0, 0, 0.31], ["Ga", "2b", "1/3", "2/3", 0.4223], ["S", "2b", "1/3", "2/3", 0.7868], ["S", "6c", 0.1, 0.2398, 0.5751], ["S", "6c", 0.0928, 0.5728, 0.2692]], "relaxed_in": "r²SCAN", "starting_structure": "a calculated one from the Materials Project", "slab": {"atoms": 120, "thickness_A": 19.2, "surface_cell": {"a": 11.63, "b": 11.63, "gamma": 94.5}}}, "ground_state": {"method": "r²SCAN", "program": "our DFT code", "energy_above_hull_meV_per_atom": 0, "magnetic_order_without_4f_moments": "antiferromagnetic"}, "notes_on_the_results": {"notes": ["As cut, the slab has an electric field inside, from a polar cut or from charge that passes between its sides, and it wasn't relaxed. Another termination of this face needn't have one. Such a field tilts a slab's levels, and makes its energy depend on its thickness. So its figures are unreliable, and none is given as a value.", "The cut breaks 9.6 Sm–S (2.81 to 3.03 Å), 2.2 Mn–S (2.52 to 2.63 Å) and 0.7 Ga–S (2.28 Å) bonds per nm², besides 3.0 Sm–S (3.74 Å), 1.5 Sm–Mn (3.45 Å) and 0.7 Mn–Mn (3.08 Å) contacts, for the two new faces together.", "The remaining notes are on the crystal's structure and ground state.", "Without a U, the gap in r²SCAN of a compound with moments on an open d shell can be several times too narrow."], "on_the_method": {"known_error": "None applies, since it gives no value."}}, "run_times": {"this_property": ["The learned potential PET-OMat, first guess at the structure, which DFT may not use (24 atoms): 10 s on 4 vCPUs (AMD EPYC).", "The learned potential PET-OMat, screening and relaxations of candidate slabs, 6 runs: from 53 s (at most 96 atoms, 1 face) to 4.7 min (at most 96 atoms, 13 faces) on 16 vCPUs, summing to 13 min.", "Our DFT code, r²SCAN single point, 18 runs (spin-polarised): from 14 s (24 atoms, 36 k-points) to 5.6 min (120 atoms, 6 k-points, cell with vacuum) on 16 vCPUs, summing to 41 min.", "Our DFT code, r²SCAN single point, 2 runs (120 atoms, 30 k-points, spin-polarised, cell with vacuum): 12 to 16 min each on 32 vCPUs (AMD EPYC).", "Our DFT code, r²SCAN relaxation in a fixed cell, 4 runs (spin-polarised, cell with vacuum): from 78 s (48 atoms, 6 k-points, 5 steps) to 2.7 min (120 atoms, 3 k-points, 5 steps) on 16 vCPUs (AMD EPYC), summing to 8.3 min.", "Our DFT code, r²SCAN single point with band energies, 3 runs (spin-polarised): from 16 s (24 atoms, 36 k-points, bands at 1 k-point) to 9.2 min (120 atoms, 8 k-points, bands at 17 k-points, cell with vacuum) on 16 vCPUs (AMD EPYC), summing to 14 min.", "Our DFT code, HSE06 single point with band energies (24 atoms, 36 k-points, bands at 2 k-points, spin-polarised): 7.6 min on 32 vCPUs (AMD EPYC).", "Our DFT code, HSE06 single point, unfinished (48 atoms, 4 k-points, spin-polarised, cell with vacuum): 15 h on 16 vCPUs (AMD EPYC).", "Our DFT code, HSE06 single point (72 atoms, 2 k-points, spin-polarised, cell with vacuum): 70 min on 32 vCPUs (Intel Xeon).", "Together these used 317 vCPU-hours.", "These runs were for 6 cuts of its faces together."]}}